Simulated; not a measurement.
{"series": "the reactions of one bond (at Si142–O61, one of the stack's own Si–O bonds) in a stack of amorphous SiO₂ on amorphous InGaZnO₄ (model 2), by the reagent", "what_changes": "the reagent", "about": "These values are gathered from the members' own records, and the series may have further members that aren't given here. A pair of members is compared in the methods that have both. The methods disagree on it if two put it in opposite orders, each by more than any stated margin, and it's otherwise too close to tell if one is within that margin. Signs are counted likewise. A percentage is null where the mean size is within the margin. Agreement between methods doesn't show that they're right.", "quantities": [{"quantity": "the barrier from the start, in eV", "methods_and_checks": ["Plane-wave PAW DFT, with waves that fade out about a cutoff of 510 eV and end at 561, the one k-point (¼, ¼, ¼) and 0.01 eV of Gaussian smearing. A learned potential proposed each route, and r²SCAN and HSE06 each relaxed its ends and its elastic band, unless a member's note says otherwise. The other hybrids are single points on HSE06's path, and the other functionals on r²SCAN's. Each member has its own lowest route, so the partner atoms can differ, as well as what the series changes. A route has a start and an end. Each is this route's own local minimum, with the reactants or the products side by side, and their lowest form can lie well under it. Against 10 measured activation energies of H₂'s reaction with dangling bonds and of the H's loss, with zero-point terms, HSE06 was 0.35 eV off on average (16% of their size). That missed our marks, but beat predicting no change between like cases. The others' mean misses were: HISS 0.36 eV (17%), r²SCAN 0.39 eV (18%). At the Si and Ge of a channel, its barriers counted from H₂ in the gas were on average 0.33 eV too low (21%), and its energies to free an H atom 0.48 eV too high (18%). Some of the measured barriers count from H₂ dissolved in the oxide, which could move that first error by 0.1 eV (6%) either way. Those are all in Si, SiGe, SiC or SiO₂, and no other material's, passivant's or step's energy was checked."], "members": [{"member": "H₂", "note": "The step is Si–O + H₂ → Si–H + H–O. In HSE06 the program warned that an end may lie above its minimum, which would make the barrier from it too low. In HSE06 the path from the end has to climb at least 0.79 eV out of a well past the top, which is more than its barrier. So no rate is given that way. In HSE06 the path passes a well of at least 0.79 eV, so it is more than one step, and only one of its tops was climbed. In HSE06 the path dips at least 0.07 eV under its start on that side of the top, so the barrier from that dip is higher. In r²SCAN the path from the end has to climb at least 0.51 eV out of a well past the top, which is more than its barrier. So no rate is given that way. In r²SCAN the path passes a well of at least 0.51 eV, so it is more than one step, and only one of its tops was climbed. The two paths differ in whether In31–O227 changes, so some of the functionals' spread may come from that.", "HSE06": 1.53, "HISS": 1.86, "r²SCAN": 1.7, "r²SCAN+rVV10": 1.77, "RPBE": 0.94}, {"member": "H₂O", "note": "The step is Si–O + H₂O → Si–OH + H–O. In HSE06 and r²SCAN the program warned that an end may lie above its minimum, which would make the barrier from it too low. In HSE06 the path from the start has to climb at least 1.48 eV out of a well past the top, which is more than its barrier. So no rate is given that way. In HSE06 the path passes a well of at least 1.48 eV, so it is more than one step, and only one of its tops was climbed. In HSE06 the path dips at least 1.48 eV under its end on that side of the top, so the barrier from that dip is higher. In r²SCAN the path from the start has to climb at least 1.30 eV out of a well past the top, which is more than its barrier. So no rate is given that way. In r²SCAN the path passes a well of at least 1.30 eV, so it is more than one step, and only one of its tops was climbed. In r²SCAN the path dips at least 1.30 eV under its end on that side of the top, so the barrier from that dip is higher.", "HSE06": 1.14, "HISS": 1.33, "r²SCAN": 1.09, "r²SCAN+rVV10": 1.1, "RPBE": 0.8}], "agreement": {"margin": 0.05, "all methods": {"on_each_member's_sign": {"agree": 2, "disagree": 0}, "on_each_pair's_order": {"agree": 1, "disagree": 0}}, "HISS against HSE06": {"on_each_member's_sign": {"agree": 2, "disagree": 0}, "on_each_pair's_order": {"agree": 1, "disagree": 0}, "mean_difference": 0.26, "mean_absolute_difference_as_percent_of_the_mean_size": 19.5, "mean_absolute_difference_in_changes_between_members_as_percent_of_their_mean_size": 35.9}, "r²SCAN against HSE06": {"on_each_member's_sign": {"agree": 2, "disagree": 0}, "on_each_pair's_order": {"agree": 1, "disagree": 0}, "mean_difference": 0.06, "mean_absolute_difference_as_percent_of_the_mean_size": 8.2, "mean_absolute_difference_in_changes_between_members_as_percent_of_their_mean_size": 56.4}, "r²SCAN+rVV10 against HSE06": {"on_each_member's_sign": {"agree": 2, "disagree": 0}, "on_each_pair's_order": {"agree": 1, "disagree": 0}, "mean_difference": 0.1, "mean_absolute_difference_as_percent_of_the_mean_size": 10.5, "mean_absolute_difference_in_changes_between_members_as_percent_of_their_mean_size": 71.8}, "RPBE against HSE06": {"on_each_member's_sign": {"agree": 2, "disagree": 0}, "on_each_pair's_order": {"agree": 1, "disagree": 0}, "mean_difference": -0.465, "mean_absolute_difference_as_percent_of_the_mean_size": 34.8, "mean_absolute_difference_in_changes_between_members_as_percent_of_their_mean_size": 64.1}}}, {"quantity": "the reverse barrier, in eV", "methods_and_checks": ["Plane-wave PAW DFT, with waves that fade out about a cutoff of 510 eV and end at 561, the one k-point (¼, ¼, ¼) and 0.01 eV of Gaussian smearing. A learned potential proposed each route, and r²SCAN and HSE06 each relaxed its ends and its elastic band, unless a member's note says otherwise. The other hybrids are single points on HSE06's path, and the other functionals on r²SCAN's. Each member has its own lowest route, so the partner atoms can differ, as well as what the series changes. A route has a start and an end. Each is this route's own local minimum, with the reactants or the products side by side, and their lowest form can lie well under it. Against 10 measured activation energies of H₂'s reaction with dangling bonds and of the H's loss, with zero-point terms, HSE06 was 0.35 eV off on average (16% of their size). That missed our marks, but beat predicting no change between like cases. The others' mean misses were: HISS 0.36 eV (17%), r²SCAN 0.39 eV (18%). At the Si and Ge of a channel, its barriers counted from H₂ in the gas were on average 0.33 eV too low (21%), and its energies to free an H atom 0.48 eV too high (18%). Some of the measured barriers count from H₂ dissolved in the oxide, which could move that first error by 0.1 eV (6%) either way. Those are all in Si, SiGe, SiC or SiO₂, and no other material's, passivant's or step's energy was checked."], "members": [{"member": "H₂", "note": "The step is Si–O + H₂ → Si–H + H–O. In HSE06 the program warned that an end may lie above its minimum, which would make the barrier from it too low. In HSE06 the path from the end has to climb at least 0.79 eV out of a well past the top, which is more than its barrier. So no rate is given that way. In HSE06 the path passes a well of at least 0.79 eV, so it is more than one step, and only one of its tops was climbed. In HSE06 the path dips at least 0.07 eV under its start on that side of the top, so the barrier from that dip is higher. In r²SCAN the path from the end has to climb at least 0.51 eV out of a well past the top, which is more than its barrier. So no rate is given that way. In r²SCAN the path passes a well of at least 0.51 eV, so it is more than one step, and only one of its tops was climbed. The two paths differ in whether In31–O227 changes, so some of the functionals' spread may come from that.", "HSE06": 0.19, "HISS": 0.3, "r²SCAN": 0.24, "r²SCAN+rVV10": 0.29, "RPBE": 0.0}, {"member": "H₂O", "note": "The step is Si–O + H₂O → Si–OH + H–O. In HSE06 and r²SCAN the program warned that an end may lie above its minimum, which would make the barrier from it too low. In HSE06 the path from the start has to climb at least 1.48 eV out of a well past the top, which is more than its barrier. So no rate is given that way. In HSE06 the path passes a well of at least 1.48 eV, so it is more than one step, and only one of its tops was climbed. In HSE06 the path dips at least 1.48 eV under its end on that side of the top, so the barrier from that dip is higher. In r²SCAN the path from the start has to climb at least 1.30 eV out of a well past the top, which is more than its barrier. So no rate is given that way. In r²SCAN the path passes a well of at least 1.30 eV, so it is more than one step, and only one of its tops was climbed. In r²SCAN the path dips at least 1.30 eV under its end on that side of the top, so the barrier from that dip is higher.", "HSE06": 0.27, "HISS": 0.39, "r²SCAN": 0.17, "r²SCAN+rVV10": 0.17, "RPBE": 0.0}], "agreement": {"margin": 0.05, "all methods": {"on_each_member's_sign": {"agree": 0, "disagree": 0, "too_close_to_tell": 2}, "on_each_pair's_order": {"agree": 0, "disagree": 1}}, "HISS against HSE06": {"on_each_member's_sign": {"agree": 2, "disagree": 0}, "on_each_pair's_order": {"agree": 1, "disagree": 0}, "mean_difference": 0.115, "mean_absolute_difference_as_percent_of_the_mean_size": 50.0, "mean_absolute_difference_in_changes_between_members_as_percent_of_their_mean_size": 12.5}, "r²SCAN against HSE06": {"on_each_member's_sign": {"agree": 2, "disagree": 0}, "on_each_pair's_order": {"agree": 0, "disagree": 1}, "mean_difference": -0.025, "mean_absolute_difference_as_percent_of_the_mean_size": 32.6, "mean_absolute_difference_in_changes_between_members_as_percent_of_their_mean_size": 187.5}, "r²SCAN+rVV10 against HSE06": {"on_each_member's_sign": {"agree": 2, "disagree": 0}, "on_each_pair's_order": {"agree": 0, "disagree": 1}, "mean_difference": 0.0, "mean_absolute_difference_as_percent_of_the_mean_size": 43.5, "mean_absolute_difference_in_changes_between_members_as_percent_of_their_mean_size": 250.0}, "RPBE against HSE06": {"on_each_member's_sign": {"agree": 0, "disagree": 0, "too_close_to_tell": 2}, "on_each_pair's_order": {"agree": 0, "disagree": 0, "too_close_to_tell": 1}, "mean_difference": -0.23, "mean_absolute_difference_as_percent_of_the_mean_size": 100.0, "mean_absolute_difference_in_changes_between_members_as_percent_of_their_mean_size": 100.0}}}, {"quantity": "the reaction energy, in eV", "methods_and_checks": ["Plane-wave PAW DFT, with waves that fade out about a cutoff of 510 eV and end at 561, the one k-point (¼, ¼, ¼) and 0.01 eV of Gaussian smearing. A learned potential proposed each route, and r²SCAN and HSE06 each relaxed its ends and its elastic band, unless a member's note says otherwise. The other hybrids are single points on HSE06's path, and the other functionals on r²SCAN's. Each member has its own lowest route, so the partner atoms can differ, as well as what the series changes. A route has a start and an end. Each is this route's own local minimum, with the reactants or the products side by side, and their lowest form can lie well under it. Against 10 measured activation energies of H₂'s reaction with dangling bonds and of the H's loss, with zero-point terms, HSE06 was 0.35 eV off on average (16% of their size). That missed our marks, but beat predicting no change between like cases. The others' mean misses were: HISS 0.36 eV (17%), r²SCAN 0.39 eV (18%). At the Si and Ge of a channel, its barriers counted from H₂ in the gas were on average 0.33 eV too low (21%), and its energies to free an H atom 0.48 eV too high (18%). Some of the measured barriers count from H₂ dissolved in the oxide, which could move that first error by 0.1 eV (6%) either way. Those are all in Si, SiGe, SiC or SiO₂, and no other material's, passivant's or step's energy was checked."], "members": [{"member": "H₂", "note": "The step is Si–O + H₂ → Si–H + H–O. In HSE06 the program warned that an end may lie above its minimum, which would make the barrier from it too low. In HSE06 the path from the end has to climb at least 0.79 eV out of a well past the top, which is more than its barrier. So no rate is given that way. In HSE06 the path passes a well of at least 0.79 eV, so it is more than one step, and only one of its tops was climbed. In HSE06 the path dips at least 0.07 eV under its start on that side of the top, so the barrier from that dip is higher. In r²SCAN the path from the end has to climb at least 0.51 eV out of a well past the top, which is more than its barrier. So no rate is given that way. In r²SCAN the path passes a well of at least 0.51 eV, so it is more than one step, and only one of its tops was climbed. The two paths differ in whether In31–O227 changes, so some of the functionals' spread may come from that.", "HSE06": 1.34, "HISS": 1.56, "r²SCAN": 1.45, "r²SCAN+rVV10": 1.49, "RPBE": 0.94}, {"member": "H₂O", "note": "The step is Si–O + H₂O → Si–OH + H–O. In HSE06 and r²SCAN the program warned that an end may lie above its minimum, which would make the barrier from it too low. In HSE06 the path from the start has to climb at least 1.48 eV out of a well past the top, which is more than its barrier. So no rate is given that way. In HSE06 the path passes a well of at least 1.48 eV, so it is more than one step, and only one of its tops was climbed. In HSE06 the path dips at least 1.48 eV under its end on that side of the top, so the barrier from that dip is higher. In r²SCAN the path from the start has to climb at least 1.30 eV out of a well past the top, which is more than its barrier. So no rate is given that way. In r²SCAN the path passes a well of at least 1.30 eV, so it is more than one step, and only one of its tops was climbed. In r²SCAN the path dips at least 1.30 eV under its end on that side of the top, so the barrier from that dip is higher.", "HSE06": 0.87, "HISS": 0.93, "r²SCAN": 0.92, "r²SCAN+rVV10": 0.93, "RPBE": 0.8}], "agreement": {"margin": 0.05, "all methods": {"on_each_member's_sign": {"agree": 2, "disagree": 0}, "on_each_pair's_order": {"agree": 1, "disagree": 0}}, "HISS against HSE06": {"on_each_member's_sign": {"agree": 2, "disagree": 0}, "on_each_pair's_order": {"agree": 1, "disagree": 0}, "mean_difference": 0.14, "mean_absolute_difference_as_percent_of_the_mean_size": 12.7, "mean_absolute_difference_in_changes_between_members_as_percent_of_their_mean_size": 34.0}, "r²SCAN against HSE06": {"on_each_member's_sign": {"agree": 2, "disagree": 0}, "on_each_pair's_order": {"agree": 1, "disagree": 0}, "mean_difference": 0.08, "mean_absolute_difference_as_percent_of_the_mean_size": 7.2, "mean_absolute_difference_in_changes_between_members_as_percent_of_their_mean_size": 12.8}, "r²SCAN+rVV10 against HSE06": {"on_each_member's_sign": {"agree": 2, "disagree": 0}, "on_each_pair's_order": {"agree": 1, "disagree": 0}, "mean_difference": 0.105, "mean_absolute_difference_as_percent_of_the_mean_size": 9.5, "mean_absolute_difference_in_changes_between_members_as_percent_of_their_mean_size": 19.1}, "RPBE against HSE06": {"on_each_member's_sign": {"agree": 2, "disagree": 0}, "on_each_pair's_order": {"agree": 1, "disagree": 0}, "mean_difference": -0.235, "mean_absolute_difference_as_percent_of_the_mean_size": 21.3, "mean_absolute_difference_in_changes_between_members_as_percent_of_their_mean_size": 70.2}}}, {"quantity": "the top's height over the separated reactants, with the site neutral, any molecule in the gas and any carrier at the band edge of amorphous InGaZnO₄, in eV", "methods_and_checks": ["Plane-wave PAW DFT, with waves that fade out about a cutoff of 510 eV and end at 561, the one k-point (¼, ¼, ¼) and 0.01 eV of Gaussian smearing. A learned potential proposed each route, and r²SCAN and HSE06 each relaxed its ends and its elastic band, unless a member's note says otherwise. The other hybrids are single points on HSE06's path, and the other functionals on r²SCAN's. Each member has its own lowest route, so the partner atoms can differ, as well as what the series changes. A route has a start and an end. Each is this route's own local minimum, with the reactants or the products side by side, and their lowest form can lie well under it. Against 10 measured activation energies of H₂'s reaction with dangling bonds and of the H's loss, with zero-point terms, HSE06 was 0.35 eV off on average (16% of their size). That missed our marks, but beat predicting no change between like cases. The others' mean misses were: HISS 0.36 eV (17%), r²SCAN 0.39 eV (18%). At the Si and Ge of a channel, its barriers counted from H₂ in the gas were on average 0.33 eV too low (21%), and its energies to free an H atom 0.48 eV too high (18%). Some of the measured barriers count from H₂ dissolved in the oxide, which could move that first error by 0.1 eV (6%) either way. Those are all in Si, SiGe, SiC or SiO₂, and no other material's, passivant's or step's energy was checked."], "members": [{"member": "H₂", "note": "The step is Si–O + H₂ → Si–H + H–O. In HSE06 the program warned that an end may lie above its minimum, which would make the barrier from it too low. In HSE06 the path from the end has to climb at least 0.79 eV out of a well past the top, which is more than its barrier. So no rate is given that way. In HSE06 the path passes a well of at least 0.79 eV, so it is more than one step, and only one of its tops was climbed. In HSE06 the path dips at least 0.07 eV under its start on that side of the top, so the barrier from that dip is higher. In r²SCAN the path from the end has to climb at least 0.51 eV out of a well past the top, which is more than its barrier. So no rate is given that way. In r²SCAN the path passes a well of at least 0.51 eV, so it is more than one step, and only one of its tops was climbed. The two paths differ in whether In31–O227 changes, so some of the functionals' spread may come from that.", "HSE06": 1.83, "HISS": 2.1, "r²SCAN": 1.89, "r²SCAN+rVV10": 1.85, "RPBE": 1.57}, {"member": "H₂O", "note": "The step is Si–O + H₂O → Si–OH + H–O. In HSE06 and r²SCAN the program warned that an end may lie above its minimum, which would make the barrier from it too low. In HSE06 the path from the start has to climb at least 1.48 eV out of a well past the top, which is more than its barrier. So no rate is given that way. In HSE06 the path passes a well of at least 1.48 eV, so it is more than one step, and only one of its tops was climbed. In HSE06 the path dips at least 1.48 eV under its end on that side of the top, so the barrier from that dip is higher. In r²SCAN the path from the start has to climb at least 1.30 eV out of a well past the top, which is more than its barrier. So no rate is given that way. In r²SCAN the path passes a well of at least 1.30 eV, so it is more than one step, and only one of its tops was climbed. In r²SCAN the path dips at least 1.30 eV under its end on that side of the top, so the barrier from that dip is higher.", "HSE06": 1.16, "HISS": 1.24, "r²SCAN": 0.81, "r²SCAN+rVV10": 0.59, "RPBE": 1.45}], "agreement": {"margin": 0.05, "all methods": {"on_each_member's_sign": {"agree": 2, "disagree": 0}, "on_each_pair's_order": {"agree": 1, "disagree": 0}}, "HISS against HSE06": {"on_each_member's_sign": {"agree": 2, "disagree": 0}, "on_each_pair's_order": {"agree": 1, "disagree": 0}, "mean_difference": 0.175, "mean_absolute_difference_as_percent_of_the_mean_size": 11.7, "mean_absolute_difference_in_changes_between_members_as_percent_of_their_mean_size": 28.4}, "r²SCAN against HSE06": {"on_each_member's_sign": {"agree": 2, "disagree": 0}, "on_each_pair's_order": {"agree": 1, "disagree": 0}, "mean_difference": -0.145, "mean_absolute_difference_as_percent_of_the_mean_size": 13.7, "mean_absolute_difference_in_changes_between_members_as_percent_of_their_mean_size": 61.2}, "r²SCAN+rVV10 against HSE06": {"on_each_member's_sign": {"agree": 2, "disagree": 0}, "on_each_pair's_order": {"agree": 1, "disagree": 0}, "mean_difference": -0.275, "mean_absolute_difference_as_percent_of_the_mean_size": 19.7, "mean_absolute_difference_in_changes_between_members_as_percent_of_their_mean_size": 88.1}, "RPBE against HSE06": {"on_each_member's_sign": {"agree": 2, "disagree": 0}, "on_each_pair's_order": {"agree": 1, "disagree": 0}, "mean_difference": 0.015, "mean_absolute_difference_as_percent_of_the_mean_size": 18.4, "mean_absolute_difference_in_changes_between_members_as_percent_of_their_mean_size": 82.1}}}]}